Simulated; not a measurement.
{"formula": "YCoCuGe2", "space_group": "I-4m2", "property": "optical response and colour of a metal", "method": {"name": "r²SCAN", "program": "dft", "known_error": "In our tests on 21 metals, its reflectance near 633 nm missed the measured one by 4 percentage points in the median, but by 19 to 28 in copper, TiN and AuAl₂, and in an earlier test by 38 in VN."}, "notes": ["The spectrum is that of independent particles, without local fields or spin–orbit coupling. The free electrons' damping isn't calculated, but taken as 0.1 eV. The transitions between bands are smeared by 0.1 eV, and their lifetimes, which would smooth peaks and dips, are left out.", "A reflectance is a flat surface's at normal incidence, and the colour is that of its mirror reflection in daylight. They and ε are means over polarisations. The film is free-standing and has that mean ε, and the sunlight is AM1.5G. The sphere is far smaller than the wavelength, and a value for a range is a mean over photon energy.", "r²SCAN puts the filled d bands of Cu too high, so any transitions from them begin too low, in a true metal by some tenths of an eV. These are the figures of the magnetic order that is given, and can change much with that order. The plasma energy and colour can be far off if the moments are false.", "The lowest plasmon is taken as the first energy at which ε₁ rises through zero with an ε₂ under 2, or under 5 if that zero is sharp. The strongest peak of energy loss can lie far higher. Over 8 eV ε₁ often grazes zero, so the plasmon can be many eV wide, and another zero could have counted. Its energy hasn't been tested against measurement.", "The remaining notes are on the crystal's structure and ground state.", "r²SCAN puts the magnetic metals Cr, Fe and Co too low in energy beside many of their compounds, so one that has been made can seem unstable, most of all where that element is among its competing phases.", "r²SCAN can give a metal moments that are too large, or that the real one lacks, and can choose the wrong order."], "caution": "The crystal's structure or ground state is in some doubt; see the notes after the results.", "values": {"unscreened_plasma_energy_of_free_electrons_eV": 4.45, "least_unscreened_plasma_energy_over_polarisations_eV": 4.25, "polarisation_of_plasmon_and_onset": "along c", "lowest_plasmon_eV": 16.22, "interband_onset_eV": null, "reflectance_percent": {"450 nm": 45, "550 nm": 45, "633 nm": 52, "650 nm": 53}, "permittivity_at_633_nm": {"ε1": -0.95, "ε2": 17}, "interband_ε2": {"0.5 eV": 21, "0.75 eV": 29, "1 eV": 26, "1.25 eV": 22, "1.5 eV": 20, "2 eV": 17, "3 eV": 13, "5 eV": 9.6}, "plasmonic_quality_−ε1/ε2_at_633_nm": 0.05, "colour_CIELAB": {"L*": 74, "a*": 5, "b*": 3, "C*": 6}, "sunlight_absorbed_by_an_opaque_piece_percent": 47, "daylight_through_a_10_nm_film_percent": 31, "width_of_hyperbolic_range_eV": 0.0, "absorption_of_a_small_sphere_in_water_um2_per_um3": {"400 to 700 nm": 16, "700 to 1350 nm": 6.0}, "mean_interband_ε2_from_800_to_2500_nm": 24}, "structure": {"cell": {"a": 4.007, "c": 10.214}, "sites": [["Y", "2a", 0, 0, 0], ["Co", "2c", 0, 0.5, 0.25], ["Cu", "2d", 0, 0.5, 0.75], ["Ge", "4e", 0, 0, 0.378]], "relaxed_in": "r²SCAN", "starting_structure": "a calculated one from the Alexandria database"}, "ground_state": {"method": "r²SCAN", "program": "dft", "energy_above_hull_meV_per_atom": 25, "magnetic_order": "ferromagnetic", "kind_of_order_is_decided_in_this_method": false}, "notes_on_the_results": {"notes": ["The free electrons' plasma energy is 4.45 eV (4.2 across c and 4.8 along c). The plasmon is given for light polarised along c, where the crystal conducts best. That polarisation's ε₁ first rises through zero at 1.34 eV, but with an ε₂ of 22 that is too damped to count as a plasmon. The lowest zero that is sharp, or has little loss, is the plasmon at 16.22 eV.", "Up to 8 eV, the mean ε₂ of the transitions between bands has a local peak of 28 at 0.8 eV. For light polarised along c, the ε₂ of the transitions between bands is already over 1 at 0.3 eV, the lowest energy that is looked at, so no onset is given. A clear window, in which it stays under 1 just above the plasmon, is looked for only where the plasmon lies under 5 eV.", "The absorption of a small sphere of it in water has no strong, clear peak between 0.5 and 5 eV, but rises to 52 μm² per μm³ by 5 eV. The sphere's plasmon needs ε₁ near −3.5 and a small ε₂.", "From 3.09 eV to 4.03 eV, ε₁ is negative for one polarisation and positive for another, and that is the widest of several such stretches. But to count as hyperbolic it has to be larger in size than ε₂ in both, and no such range is 0.05 eV wide. Within that stretch it comes nearest at 3.27 eV, where ε is 1.8 + 12i across c and −2.2 + 14i along c.", "The remaining notes are on the crystal's structure and ground state.", "The magnetic order is undecided, since the lowest states are too close to rank with confidence."]}, "run_times": {"this_property": ["r²SCAN single point with independent-particle optics (5 atoms, 1,152 k-points, 288-point k-mesh for the optics, 75 bands, k·p interpolation between the k-points, spin-polarised): 81 s on 4 vCPUs (AMD EPYC)."]}}